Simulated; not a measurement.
{"formula": "Ti2Se3", "space_group": "P-31c", "property": "electric field gradients and quadrupole couplings", "method": {"name": "r²SCAN", "program": "dft", "known_error": "In our tests on 74 crystals, none a known magnet or with a U, 83 quadrupole couplings lay typically 10% from the measured ones, but small ones can be far off, and in four salts with nearly degenerate d orbitals Fe's Mössbauer splittings were mostly 1.6 to 3 times too large."}, "notes": ["The gradients are for atoms at rest. Vzz is the tensor's principal value of largest size. A coupling is the size of eQVzz/h, for the isotope's tabulated quadrupole moment Q (Stone, IAEA, INDC(NDS)-0833, 2021). A site's number counts its element's sites in the structure's order.", "The remaining notes are on the crystal's structure and ground state.", "Without a U, r²SCAN can turn an insulating sulfide or selenide with moments into a metal, as r²SCAN did GaV₄S₈ in our tests, though most such metals had no gap in HSE06 either.", "r²SCAN can give a metal moments that are too large, or that the real one lacks, and can choose the wrong order."], "caution": "Some of these results are doubtful; see the notes after them.", "structure": {"cell": {"a": 6.291, "c": 11.982}, "sites": [["Ti", "2b", 0, 0, 0], ["Ti", "2c", "1/3", "2/3", 0.25], ["Ti", "4f", "1/3", "2/3", 0.0052], ["Se", "12i", 0.004, 0.334, 0.6272]], "relaxed_in": "r²SCAN", "starting_structure": "a calculated one from the Materials Project"}, "values": {"sites": {"Ti1": {"Vzz_1e21_V_per_m2": -2.46, "asymmetry": 0.82, "Vzz_axis": "at 55° to its shortest bond (to Se)", "isotope": "49Ti", "quadrupole_coupling_size_MHz": 14.7, "highest_NQR_line_MHz": 2.92}, "Ti2": {"Vzz_1e21_V_per_m2": -5.65, "asymmetry": 0.06, "Vzz_axis": "along c", "isotope": "49Ti", "quadrupole_coupling_size_MHz": 33.8, "highest_NQR_line_MHz": 7.23}, "Ti3": {"Vzz_1e21_V_per_m2": -4.42, "asymmetry": 0.12, "Vzz_axis": "along c", "isotope": "49Ti", "quadrupole_coupling_size_MHz": 26.4, "highest_NQR_line_MHz": 5.65}, "Se": {"Vzz_1e21_V_per_m2": 3.24, "asymmetry": 0.49}}}, "ground_state": {"method": "r²SCAN", "program": "dft", "energy_above_hull_meV_per_atom": 2, "magnetic_order": "antiferromagnetic"}, "notes_on_the_results": {"notes": ["At Se, a coarser mesh of k-points may change the gradient by up to a quarter, or by 0.04 × 10²¹ V/m² where it is small.", "The gradients are those of the magnetic state, whose order, uneven filling of the orbitals or slight distortion can give a site a gradient or an asymmetry that the structure's symmetry forbids. Where it makes a site's atoms differ, the largest is given. Vzz runs from −2.69 to +3.24 at Se. An NQR line leaves out the hyperfine field of that order, which would split it.", "Where the asymmetry is near 1, Vzz's sign and axis say little.", "The remaining notes are on the crystal's structure and ground state.", "In its magnetic order, a distortion shifts atoms by up to 0.07 Å, which is averaged out in the structure that is given."]}, "run_times": {"this_property": ["r²SCAN single point with electric field gradients, 2 runs (40 atoms, spin-polarised): 2.7 min (72 k-points) and 5.7 min (128 k-points) on 16 vCPUs (Intel Xeon)."]}}